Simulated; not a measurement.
{"formula": "Cu(IO3)2", "space_group": "P2_1/m", "property": "Bader charges", "method": {"name": "r²SCAN+rVV10, with Bader's analysis of the density", "program": "our DFT code", "known_error": "In our tests on over 100 crystals, our DFT code's and VASP's mean charges of an element differed by 0.01 e in the median, and by about 0.3 e at most, in perchlorates, where our DFT code's match a calculation with all the electrons."}, "notes": ["Sites are numbered by element in the order of the structure's list, and are given only where an element's atoms differ by 0.05 e or more.", "A Bader charge is not an oxidation state: in a salt it's usually smaller, and in an alloy it also counts how the atoms share the space.", "Our own script averages the atoms' charges, and gives any maximum of the density on a bond between two like atoms of a non-metal or metalloid to those atoms.", "The values leave out spin–orbit coupling.", "The remaining notes are on the crystal's structure and ground state.", "Without a U, the gap in r²SCAN+rVV10 of a compound with moments on an open d shell can be several times too narrow.", "r²SCAN+rVV10 can choose the wrong magnetic order, or give one to a crystal that really has none."], "caution": "The crystal's structure or ground state is in some doubt; see the notes after the results.", "values": {"mean_charges_e": {"Cu": 1.31, "I": 2.7, "O": -1.12}, "charges_of_unlike_sites_e": {"O1": -1.08, "O2": -1.1, "O3": -1.13, "O4": -1.13}, "mean_basin_volumes_Å3": {"Cu": 9.0, "I": 15.9, "O": 14.3}}, "structure": {"cell": {"a": 4.943, "b": 6.276, "c": 8.157, "beta": 91.91}, "sites": [["Cu", "2a", 0, 0, 0], ["I", "2e", 0.0271, 0.25, 0.6563], ["I", "2e", 0.4645, 0.25, 0.2639], ["O", "2e", 0.1378, 0.25, 0.8804], ["O", "2e", 0.6995, 0.25, 0.1023], ["O", "4f", 0.2393, 0.0309, 0.1913], ["O", "4f", 0.2478, 0.0349, 0.5956]], "relaxed_in": "r²SCAN+rVV10", "starting_structure": "a calculated one from the Materials Project"}, "ground_state": {"method": "r²SCAN+rVV10", "program": "our DFT code", "energy_above_hull_meV_per_atom": 0, "magnetic_order": "ferromagnetic", "kind_of_order_is_decided_in_this_method": false}, "notes_on_the_results": {"notes": ["The remaining notes are on the crystal's structure and ground state.", "The magnetic order is undecided, since the lowest states are too close to rank with confidence.", "The gap depends on the order: in r²SCAN+rVV10 and on the same k-points, another state, with opposed spins and no net moment, has a gap that is 0.11 eV wider."]}, "run_times": {"this_property": ["Our DFT code, r²SCAN+rVV10 single point with Bader charges (18 atoms, 160 k-points, spin-polarised): 42 s on 16 vCPUs (AMD EPYC)."]}}